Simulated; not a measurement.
{"formula": "Cu2MoO4", "space_group": "Fddd", "property": "relaxed structure and formation energy", "method": {"name": "r²SCAN", "program": "dft", "known_error": "On oxides and halides in our tests, it missed measured formation enthalpies by 0.07 eV per atom and volumes by 1% on average. Its competing phases and elements may have used one too. Put on one zero, their energies agreed within 0.13 meV per atom in nine of ten, but about one magnetic run in fifty ended in another state."}, "notes": ["DFT took every step of the relaxation. No distortion of lower symmetry was looked for, except any that an order of spins or orbitals brings, so the crystal may be unstable against one.", "The hull is built from a list of measured and predicted phases of these elements, in the same method. Most of those were relaxed by a learned potential and then loosely by DFT, which in a few left the potential's cell as it was.", "In our tests the cohesive energies of 22 transition metals missed by 0.4 eV per atom on average, and a compound carries its elements' errors in proportion.", "The formation energy is relative to fcc Cu, bcc Mo and O₂ molecules.", "r²SCAN binds monovalent Cu in oxides too weakly against divalent Cu and the metal, by about 0.1 eV for each Cu atom in our test against measurement. So it makes Cu₂O unstable against CuO and Cu, though the real one is stable.", "r²SCAN puts Cu's and Ag's filled d levels too high, so such a compound's gap is typically 0.8 to 1.5 eV too narrow, and can close."], "caution": "Some of these results are doubtful; see the notes after them.", "values": {"formation_energy_eV_per_atom": -1.362, "energy_above_hull_meV_per_atom": 52, "cohesive_energy_eV_per_atom": 4.9, "band_gap_eV": 1.59, "gap_is_direct": false, "least_direct_gap_eV": 1.61, "density_g_per_cm3": 4.64, "volume_Å3_per_atom": 14.67, "magnetic_order": "none", "dimensions_of_bonding": 3, "is_polar": false, "nearest_neighbours_Å": {"Mo–O": 1.78, "Cu–O": 1.81}, "neighbours": {"Cu": "2 O at 1.81 Å (174° apart) and 1 Cu at 2.63 Å", "Mo": "4 O at 1.78 Å [MoO₄ tetrahedron, angles 105 to 112°]", "O": "1 Mo at 1.78 Å and 1 Cu at 1.81 Å (Mo–O–Cu 146°)"}, "shortest_distances_of_other_pairs_Å": {"Cu–Mo": 3.42}, "lowest_mixture_of_other_formulas": [{"formula": "CuMoO4", "space_group": "P-1", "share_of_atoms": 0.857, "formation_energy_eV_per_atom": -1.65, "structure_is_from": "the Materials Project"}, {"formula": "Cu", "share_of_atoms": 0.143}], "energy_above_that_mixture_meV_per_atom": 52}, "structure": {"origin_choice": 2, "cell": {"a": 8.917, "b": 9.26, "c": 9.949}, "sites": [["Cu", "16g", 0.125, 0.125, 0.4927], ["Mo", "8a", 0.125, 0.125, 0.125], ["O", "32h", -0.0133, 0.267, 0.4833]], "relaxed_in": "r²SCAN", "before_relaxation": {"source": "a calculated one from the Open Quantum Materials Database", "space_group": "Fddd", "origin_choice": 2, "cell": {"a": 5.214, "b": 11.357, "c": 14.761}, "sites": [["Cu", "16g", 0.125, 0.125, 0.4807], ["Mo", "8a", 0.125, 0.125, 0.125], ["O", "32h", 0.0755, 0.2856, 0.4461]]}}, "notes_on_the_results": {"notes": ["The crystal's relaxation moved far from the starting structure.", "Started from a learned potential's guess instead, DFT relaxes the crystal into another form, which isn't clearly lower.", "Another structure of this formula, one built by analogy with a form of Ag₂MoO₄, in space group Fd-3m, lies 52 meV per atom above the crystal.", "No moments survive from a start with parallel spins.", "The band gap is indirect, from Γ to a point near k = (0, 0, 0.67). The least direct gap lies at Γ. Here k is in the reciprocal axes of the conventional cell."]}, "run_times": {"relaxation_and_ground_state": ["The learned potential PET-MAD, first guess at the structure, which DFT may not use (14 atoms): 15 s on 4 vCPUs (AMD EPYC).", "r²SCAN single point, 6 runs (14 atoms): from 6 s (75 k-points, light settings) to 18 s (6×6×6 k-mesh) on 4 vCPUs (Intel Xeon 6975P-C), summing to 72 s.", "r²SCAN relaxation, 4 runs (14 atoms): from 6 s (4×4×4 k-mesh, 2 steps) to 43 s (48 k-points, 22 steps) on 4 vCPUs, summing to 92 s.", "r²SCAN single point with band energies, 2 runs (14 atoms, 4×4×4 k-mesh): 18 s (bands at 11 k-points) and 19 s (bands at 67 k-points) on 4 vCPUs (Intel Xeon).", "Together these used 14 vCPU-minutes."]}}